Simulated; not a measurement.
{"formula": "CrMn3", "space_group": "P-4m2", "property": "plasma frequency and Fermi velocity", "method": {"name": "r²SCAN", "program": "The DFT code and BoltzTraP2 26.3.1", "known_error": "In our tests on 28 metals, its plasma frequencies missed the measured ones by 13% in the median and were mostly too high, most of all in the magnets Fe and FeSn, at 1.7 and 2.6 times the measured."}, "notes": ["BoltzTraP2 interpolated the bands from 168 irreducible k-points. The sums over the Fermi surface are at 300 K, without spin–orbit coupling. The plasma frequency is Drude's, unscreened. All electrons are taken to have one mean free path λ, which isn't calculated. Correlations that make electrons heavier are left out.", "These are the figures of the magnetic order that is given, and can change much with that order.", "The remaining notes are on the crystal's structure and ground state.", "r²SCAN puts the magnetic metals Cr, Fe and Co too low in energy beside many of their compounds, so one that has been made can seem unstable, most of all where that element is among its competing phases.", "r²SCAN can give a metal moments that are too large, or that the real one lacks, and can choose the wrong order.", "r²SCAN's large moments on Mn made several metals' volumes over 5% too large in our tests."], "caution": "The crystal's structure or ground state is in some doubt; see the notes after the results.", "structure": {"cell": {"a": 4.965, "c": 4.771}, "sites": [["Cr", "2g", 0, 0.5, 0.2257], ["Mn", "1a", 0, 0, 0], ["Mn", "1d", 0, 0, 0.5], ["Mn", "4k", 0.252, 0.5, 0.7415]], "relaxed_in": "r²SCAN", "starting_structure": "a calculated one from the Alexandria database"}, "values": {"plasma_frequency_eV": 2.71, "rms_fermi_velocity_1e5_m_per_s": 2.87, "resistivity_times_mean_free_path_1e-16_ohm_m2": 20.5, "lowest_plasma_frequency_eV": 2.64, "highest_plasma_frequency_eV": 2.83, "resistivity_times_mean_free_path_along_best_axis_1e-16_ohm_m2": 19.8, "resistivity_times_mean_free_path_along_worst_axis_1e-16_ohm_m2": 20.9, "spin_polarisation_of_current_percent": 8}, "ground_state": {"method": "r²SCAN", "program": "dft", "energy_above_hull_meV_per_atom": 118, "magnetic_order": "ferrimagnetic"}, "notes_on_the_results": {"notes": ["The plasma frequency is 2.64 eV in the ab plane and 2.83 along c, with a root mean square of 2.71.", "The resistivity times λ is 20.9 × 10⁻¹⁶ Ω m² in the ab plane and 19.8 along c, with a harmonic mean of 20.5.", "The mean plasma frequency is 1.99 eV for the majority spin and 1.84 eV for the minority spin, which add in squares. In these sums the two spins have 0.22 and 0.28 states per eV and atom, with root-mean-square velocities of 3.15 and 2.62 × 10⁵ m/s. With one relaxation time, the current's spin polarisation is 8%, in favour of the majority spin.", "The remaining notes are on the crystal's structure and ground state.", "The crystal's relaxation began in space group Pm-3n with 8 atoms in the primitive cell, and didn't keep that symmetry.", "Another structure of this formula, one built by analogy in space group Fm-3m, lies 98 meV per atom below the crystal.", "A non-collinear magnetic order, of which none was calculated, is likely to be lower.", "Against the structure on which the magnetic orders were first compared, the lowest one's relaxation strains the crystal by up to 2.9% and shifts atoms by up to 0.12 Å."]}, "run_times": {"this_property": ["r²SCAN single point with band energies, 3 runs (8 atoms, 686 k-points, spin-polarised): from 8 s (bands at 70 k-points) to 23 s (bands at 320 k-points) on 16 vCPUs, summing to 48 s.", "BoltzTraP2, band interpolation and Boltzmann transport, 2 runs (8 atoms, 11 bands): 6 s (70 irreducible k-points) and 8 s (168 irreducible k-points) on 4 vCPUs (AMD EPYC).", "Together these used 14 vCPU-minutes."]}}